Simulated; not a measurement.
{"formula": "CuGeSe3", "space_group": "C2/m", "property": "plasma frequency and Fermi velocity", "method": {"name": "r²SCAN+rVV10", "program": "The DFT code and BoltzTraP2 26.3.1", "known_error": "In our tests on 28 metals, its plasma frequencies missed the measured ones by 13% in the median and were mostly too high, most of all in the magnets Fe and FeSn, at 1.7 and 2.6 times the measured."}, "notes": ["BoltzTraP2 interpolated the bands from 713 irreducible k-points. The sums over the Fermi surface are at 300 K, without spin–orbit coupling. The plasma frequency is Drude's, unscreened. All electrons are taken to have one mean free path λ, which isn't calculated. Correlations that make electrons heavier are left out."], "values": {"plasma_frequency_eV": 2.28, "rms_fermi_velocity_1e5_m_per_s": 3.29, "resistivity_times_mean_free_path_1e-16_ohm_m2": 33.3, "lowest_plasma_frequency_eV": 0.95, "highest_plasma_frequency_eV": 2.88, "resistivity_times_mean_free_path_along_best_axis_1e-16_ohm_m2": 23.7, "resistivity_times_mean_free_path_along_worst_axis_1e-16_ohm_m2": 133}, "structure": {"cell": {"a": 12.863, "b": 3.616, "c": 9.907, "beta": 95.34}, "sites": [["Cu", "4i", 0.1424, 0, 0.3988], ["Ge", "4i", 0.43, 0, 0.2212], ["Se", "4i", 0.1356, 0, 0.9173], ["Se", "4i", 0.3533, 0, 0.4342], ["Se", "4i", 0.3848, 0, 0.7621]], "relaxed_in": "r²SCAN+rVV10", "starting_structure": "a calculated one from the Alexandria database"}, "ground_state": {"method": "r²SCAN+rVV10", "program": "dft", "energy_above_hull_meV_per_atom": 62, "magnetic_order": "none"}, "notes_on_the_results": {"notes": ["The plasma frequency is 2.88 eV along b, 2.52 along c and 0.95 normal to the bc plane, with a root mean square of 2.28. On their own k-mesh, these sums have 0.42 states per eV and atom at the Fermi level.", "The resistivity times λ is 23.7 × 10⁻¹⁶ Ω m² along b, 24.8 at 2° from c and 133 at 2° from the normal to the bc plane, with a harmonic mean of 33.3."]}, "run_times": {"this_property": ["r²SCAN+rVV10 single point with band energies, 5 runs (10 atoms, 225 k-points): from 12 s (bands at 112 k-points) to 31 s (bands at 713 k-points) on 16 vCPUs (AMD EPYC), summing to 1.9 min.", "BoltzTraP2, band interpolation and Boltzmann transport, 3 runs (10 atoms, 3 bands): from 3 s (112 irreducible k-points) to 4 s (713 irreducible k-points) on 4 vCPUs (AMD EPYC), summing to 10 s.", "Together these used 30 vCPU-minutes."]}}